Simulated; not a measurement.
{"material": "amorphous SiO₂/largely crystalline HfO₂ with an oxide layer of 75% Zr and 25% Ga", "family": "dipole layers between amorphous silica and largely crystalline hafnia", "design": {"dopant": "Ga", "codopant": "Zr", "share": 75}, "added_cations_1e14_per_cm2": {"Ga": 1.81, "Zr": 5.44}, "method": "Learned potentials made this structure. NEP89 quenched the two films, and PET-MAD relaxed them, and then, with every mass set to 25 u, melted the middle of the stack at 5000 K, held it at 3200 K for 4.5 ps, cooled it to 1400 K in 9 ps and then to 100 K, and relaxed it. r²SCAN at 500 eV (PAW, Γ point, dipole correction) then relaxed it for up to 12 steps, towards 0.12 eV/Å. Atoms tagged 0 stayed where the potentials put them, and those tagged 2 moved as one body. The undoped stacks' and crystalline oxides' values were calculated beforehand in the DFT code, with the same PAW files. A threshold shift is the vacuum step of a blank, which is the same stack with a layer of HfO₂, less this stack's.", "check_against_measurements": "This method missed its check: for six elements, differences between mean shifts were 0.32 V off, where 0.25 was allowed and predicting no change gives 0.44. That supports a large change's direction, and not its size. The other quantities are unchecked. No measured shift was compared for Ga. No measured shift was compared for Zr.", "limits": "There is no silicon channel, gate metal or fixed charge, and the layer was put at the interface by hand. The potentials have no explicit long-range electrostatics. PET-MAD's energies favour large dipoles more than r²SCAN's do, so it probably exaggerates differences between layers. The slab's free faces can set its gap. The melt's height is fixed by an assumed volume for each oxide, which the added thickness mostly repeats.", "note": "This is one small glass. Its step scatters from glass to glass by 0.6 to 1.2 V, depending on the layer, so only the mean of many is a prediction. A state's shares are as the DFT code divides it among the atoms, and another division would give other shares.", "zero_of_the_shifts": "The blank only adds HfO₂ to HfO₂, which should shift nothing, yet its vacuum step lies 0.26 ± 0.05 V from that of the stack with no layer, for an unknown cause. So the zero of these shifts is unsure by about that much, and those from the blank were mostly more negative than the measured ones. This layer's mean shift is negative from the blank and positive from the stack with no layer, so the calculation doesn't show which way it moves a threshold.", "threshold_shift_of_all_cells_V": {"mean": -0.152, "standard_error": 0.068, "cells": 128, "mean_from_the_stack_with_no_layer": 0.113}, "r2SCAN": {"vacuum_step_hafnia_less_silica_eV": -0.066, "slab_gap_eV": 4.044, "highest_filled_state_shares": {"O": 0.95, "Si": 0.0, "Hf": 0.05, "Zr": 0.0, "Ga": 0.0}, "lowest_empty_state_shares": {"O": 0.37, "Si": 0.02, "Hf": 0.04, "Zr": 0.57, "Ga": 0.0}, "threshold_shift_V": -0.903, "largest_force_left_eV_per_angstrom": 0.092, "dopants": {"Ga": {"effective_coordination_number": 3.96, "oxygen_bond_angstrom": 1.847, "share_of_its_oxygens_on_Si": 0.25, "share_of_its_oxygens_on_Hf": 0.62}, "Zr": {"effective_coordination_number": 4.84, "oxygen_bond_angstrom": 2.05, "share_of_its_oxygens_on_Si": 0.36, "share_of_its_oxygens_on_Hf": 0.5}}, "Si_O_Si_bridges": 42, "oxygens_on_one_Si": 11, "O_O_bonds": 0}, "structure_from_the_learned_potentials": {"cell_angstrom": [10.5, 10.5, 29.0], "elements": "O O O Si O O Si O O Si Si Si O O Si Si O Si O Si O Si Si Si O O Si O Si O O O Si Si O O Si O O Si O O Si O O O O O O O O O O Si O Si Si O O Si O O O O O O O O Si O O O O Hf Hf O O O O O O O O Hf Hf O O Hf O O O Hf O O O O Hf Hf O O O O Hf O Hf O O O Hf O Hf Hf O O O O O Hf Hf Hf O O O Hf Hf O O Hf O Hf O O O Hf O Hf O O O O Hf O Hf O Zr O Zr O Zr O Ga O Ga O O O O O O O Zr O Zr O O O Zr", "tags": "01101111001111000100001000001101110101111011110100001100111001111000101021211221222121121211111111222211122221221211122112212211122222112112221111111111111111111111111", "positions_angstrom": [[9.99, 1.163, 5.334], [7.066, 0.466, 11.202], [4.338, 8.166, 13.331], [6.334, 0.602, 7.123], [0.106, 8.23, 9.21], [6.914, 8.164, 11.738], [8.578, 4.503, 13.123], [2.193, 0.1, 12.11], [8.33, 4.993, 7.826], [7.31, 4.896, 9.09], [10.33, 1.743, 9.224], [4.2, 8.626, 9.821], [8.73, 9.525, 10.047], [0.292, 2.878, 10.239], [10.016, 8.405, 7.714], [2.273, 7.023, 6.944], [2.165, 5.665, 6.046], [6.836, 6.558, 11.691], [5.89, 4.426, 8.41], [10.462, 2.546, 6.123], [2.137, 4.033, 8.115], [7.879, 7.685, 5.9], [3.201, 3.121, 11.08], [8.198, 4.75, 6.209], [9.816, 9.944, 7.213], [5.176, 10.099, 6.571], [4.969, 8.501, 6.793], [7.59, 0.715, 6.105], [6.277, 9.664, 11.84], [9.855, 4.371, 12.109], [8.616, 7.689, 7.338], [2.826, 1.798, 10.152], [9.946, 4.256, 10.513], [10.264, 9.286, 10.344], [2.608, 6.528, 8.469], [8.386, 4.096, 10.05], [9.007, 10.452, 5.888], [4.801, 3.235, 11.228], [2.724, 4.562, 10.495], [7.81, 0.315, 9.813], [6.184, 10.088, 13.351], [3.49, 7.952, 6.349], [3.968, 6.892, 12.391], [6.93, 6.122, 10.107], [8.773, 1.532, 9.463], [5.001, 9.454, 15.697], [8.546, 9.016, 5.137], [0.118, 9.847, 16.959], [6.987, 0.029, 8.488], [0.841, 7.789, 6.993], [8.214, 6.169, 5.366], [1.482, 3.083, 5.762], [3.798, 7.389, 10.819], [3.877, 8.653, 14.854], [6.249, 7.796, 6.055], [5.566, 3.624, 7.011], [1.95, 5.195, 9.233], [5.38, 5.963, 12.291], [0.607, 0.314, 9.881], [2.477, 4.132, 6.53], [10.492, 2.224, 7.705], [7.271, 3.539, 12.971], [5.062, 9.619, 10.762], [2.873, 9.604, 9.599], [7.968, 5.981, 12.695], [5.664, 2.043, 7.323], [4.088, 3.887, 6.383], [4.992, 8.235, 8.382], [2.309, 0.319, 10.539], [6.736, 4.058, 5.962], [0.376, 5.362, 9.72], [9.41, 3.754, 5.779], [3.605, 0.44, 21.85], [9.06, 0.385, 19.806], [2.192, 5.697, 22.335], [2.812, 7.528, 18.276], [2.552, 9.218, 20.197], [8.813, 2.198, 23.814], [8.815, 9.194, 23.815], [2.374, 5.588, 20.069], [1.077, 0.448, 22.049], [6.328, 3.949, 22.05], [0.755, 9.198, 23.861], [1.343, 9.118, 18.472], [10.109, 0.447, 23.442], [5.428, 4.204, 18.138], [1.298, 5.236, 16.13], [2.193, 9.197, 22.335], [5.02, 2.233, 19.775], [8.814, 5.699, 23.817], [0.325, 7.386, 17.869], [9.032, 3.816, 19.69], [7.725, 2.26, 20.176], [3.297, 7.357, 15.598], [0.103, 4.496, 18.505], [9.471, 9.425, 14.664], [4.07, 7.514, 19.831], [6.543, 2.134, 18.327], [8.856, 7.442, 21.857], [3.563, 9.195, 23.808], [8.857, 0.443, 21.858], [0.755, 2.198, 23.862], [9.736, 0.717, 15.755], [2.375, 0.505, 18.247], [9.661, 4.334, 16.474], [6.329, 0.45, 22.049], [3.604, 3.944, 21.851], [1.076, 3.947, 22.047], [4.856, 7.447, 23.436], [10.308, 2.062, 19.541], [7.445, 9.198, 22.342], [2.191, 2.198, 22.334], [7.666, 9.39, 20.164], [6.003, 2.198, 23.863], [4.95, 5.665, 20.229], [8.191, 3.54, 17.836], [7.956, 0.623, 18.128], [4.856, 0.446, 23.435], [10.109, 3.947, 23.44], [1.384, 2.281, 18.311], [5.03, 9.244, 20.004], [1.078, 7.446, 22.048], [6.33, 7.449, 22.051], [3.905, 3.964, 19.807], [4.856, 3.947, 23.435], [6.003, 5.697, 23.863], [5.788, 7.348, 18.478], [6.629, 9.244, 18.485], [4.616, 4.528, 14.754], [7.443, 2.198, 22.341], [3.562, 2.195, 23.805], [3.564, 5.698, 23.806], [0.756, 5.696, 23.861], [10.109, 7.446, 23.44], [2.484, 2.299, 20.157], [1.607, 5.858, 18.131], [3.606, 7.443, 21.85], [2.756, 2.281, 15.762], [10.456, 9.567, 19.711], [8.854, 3.946, 21.858], [7.444, 5.698, 22.343], [6.003, 9.2, 23.862], [3.904, 0.433, 19.717], [0.06, 2.343, 16.728], [0.714, 9.316, 13.671], [9.198, 4.192, 14.567], [6.049, 0.568, 15.043], [2.663, 9.762, 14.542], [5.322, 3.582, 13.107], [0.14, 8.872, 11.798], [6.336, 5.67, 18.939], [2.723, 6.11, 13.04], [2.014, 6.333, 14.766], [2.782, 3.886, 18.021], [0.6, 0.892, 14.243], [5.664, 2.213, 16.44], [4.773, 1.783, 13.93], [7.872, 8.685, 17.014], [7.894, 1.142, 15.322], [0.628, 7.554, 14.634], [9.524, 7.97, 16.288], [2.667, 2.895, 12.607], [2.601, 1.406, 13.977], [5.404, 0.355, 18.208], [8.895, 6.102, 16.472], [7.778, 5.388, 20.006], [4.198, 3.534, 16.354]]}, "structure_after_r2SCAN": {"cell_angstrom": [10.5, 10.5, 29.0], "elements": "O O O Si O O Si O O Si Si Si O O Si Si O Si O Si O Si Si Si O O Si O Si O O O Si Si O O Si O O Si O O Si O O O O O O O O O O Si O Si Si O O Si O O O O O O O O Si O O O O Hf Hf O O O O O O O O Hf Hf O O Hf O O O Hf O O O O Hf Hf O O O O Hf O Hf O O O Hf O Hf Hf O O O O O Hf Hf Hf O O O Hf Hf O O Hf O Hf O O O Hf O Hf O O O O Hf O Hf O Zr O Zr O Zr O Ga O Ga O O O O O O O Zr O Zr O O O Zr", "tags": "01101111001111000100001000001101110101111011110100001100111001111000101021211221222121121211111111222211122221221211122112212211122222112112221111111111111111111111111", "positions_angstrom": [[9.99, 1.163, 5.334], [7.034, 0.59, 11.16], [4.449, 8.26, 13.232], [6.334, 0.602, 7.123], [0.075, 8.267, 9.215], [6.905, 8.304, 11.613], [8.67, 4.722, 13.019], [2.278, 0.259, 12.057], [8.33, 4.993, 7.826], [7.31, 4.896, 9.09], [10.328, 1.786, 9.227], [4.224, 8.732, 9.793], [8.779, 9.64, 10.121], [0.286, 2.921, 10.238], [10.016, 8.405, 7.714], [2.273, 7.023, 6.944], [2.165, 5.665, 6.046], [6.903, 6.701, 11.574], [5.89, 4.426, 8.41], [10.462, 2.546, 6.123], [2.137, 4.033, 8.115], [7.879, 7.685, 5.9], [3.332, 3.197, 10.998], [8.198, 4.75, 6.209], [9.816, 9.944, 7.213], [5.176, 10.099, 6.571], [4.969, 8.501, 6.793], [7.59, 0.715, 6.105], [6.259, 9.792, 11.832], [9.966, 4.546, 12.044], [8.616, 7.689, 7.338], [2.882, 1.894, 10.076], [9.967, 4.319, 10.467], [10.316, 9.358, 10.34], [2.608, 6.528, 8.469], [8.394, 4.124, 10.056], [9.007, 10.452, 5.888], [4.938, 3.319, 11.029], [2.746, 4.618, 10.475], [7.815, 0.376, 9.805], [6.228, 10.204, 13.342], [3.49, 7.952, 6.349], [4.085, 6.984, 12.292], [6.997, 6.206, 10.011], [8.764, 1.59, 9.413], [5.223, 9.498, 15.658], [8.546, 9.016, 5.137], [0.539, 10.122, 16.771], [6.987, 0.029, 8.488], [0.841, 7.789, 6.993], [8.214, 6.169, 5.366], [1.482, 3.083, 5.762], [3.846, 7.48, 10.744], [4.085, 8.787, 14.777], [6.249, 7.796, 6.055], [5.566, 3.624, 7.011], [1.955, 5.209, 9.214], [5.478, 6.064, 12.154], [0.645, 0.385, 9.844], [2.477, 4.132, 6.53], [10.492, 2.224, 7.705], [7.418, 3.715, 12.807], [5.025, 9.758, 10.755], [2.893, 9.697, 9.533], [8.075, 6.187, 12.557], [5.664, 2.043, 7.323], [4.088, 3.887, 6.383], [4.992, 8.235, 8.382], [2.362, 0.422, 10.483], [6.736, 4.058, 5.962], [0.374, 5.396, 9.624], [9.41, 3.754, 5.779], [4.157, 0.843, 21.541], [9.635, 0.779, 19.508], [2.744, 6.1, 22.026], [3.304, 7.91, 18.031], [3.099, 9.615, 19.913], [9.365, 2.601, 23.505], [9.367, 9.597, 23.507], [2.901, 5.979, 19.777], [1.629, 0.85, 21.74], [6.88, 4.352, 21.741], [1.307, 9.601, 23.552], [1.824, 9.471, 18.236], [10.661, 0.85, 23.133], [5.943, 4.593, 17.837], [1.524, 5.451, 15.902], [2.745, 9.6, 22.026], [5.54, 2.59, 19.402], [9.366, 6.102, 23.508], [0.792, 7.715, 17.683], [9.578, 4.174, 19.448], [8.25, 2.607, 19.88], [3.458, 7.465, 15.471], [0.624, 4.846, 18.281], [9.759, 9.734, 14.543], [4.598, 7.901, 19.537], [7.093, 2.543, 18.021], [9.408, 7.844, 21.548], [4.115, 9.598, 23.499], [9.409, 0.845, 21.55], [1.306, 2.601, 23.554], [9.857, 0.97, 15.792], [2.84, 0.858, 17.975], [10.05, 4.686, 16.263], [6.881, 0.852, 21.74], [4.155, 4.347, 21.543], [1.627, 4.35, 21.738], [5.408, 7.85, 23.128], [10.853, 2.435, 19.243], [7.997, 9.601, 22.033], [2.743, 2.601, 22.025], [8.198, 9.826, 19.82], [6.554, 2.6, 23.554], [5.486, 6.051, 19.928], [8.64, 3.938, 17.634], [8.652, 1.108, 17.717], [5.408, 0.849, 23.126], [10.661, 4.349, 23.132], [1.891, 2.683, 17.915], [5.542, 9.665, 19.652], [1.63, 7.849, 21.74], [6.882, 7.852, 21.742], [4.428, 4.356, 19.512], [5.408, 4.35, 23.127], [6.555, 6.1, 23.555], [6.316, 7.711, 18.194], [7.118, 9.584, 18.198], [4.827, 4.761, 14.463], [7.995, 2.601, 22.032], [4.113, 2.598, 23.496], [4.115, 6.101, 23.497], [1.308, 6.099, 23.552], [10.66, 7.849, 23.132], [3.024, 2.702, 19.809], [2.103, 6.23, 17.864], [4.157, 7.846, 21.541], [3.091, 2.569, 15.822], [11.002, 9.934, 19.532], [9.406, 4.348, 21.55], [7.996, 6.101, 22.034], [6.555, 9.602, 23.554], [4.386, 0.826, 19.393], [0.367, 2.666, 16.503], [0.949, 9.628, 13.561], [9.266, 4.518, 14.478], [6.263, 0.705, 15.08], [2.932, 9.975, 14.489], [5.476, 3.633, 12.929], [0.311, 8.968, 11.754], [6.89, 6.036, 18.646], [2.827, 6.192, 12.874], [2.176, 6.521, 14.547], [3.288, 4.347, 17.73], [0.879, 1.166, 14.252], [6.168, 2.642, 16.156], [4.985, 1.922, 13.923], [8.297, 9.18, 16.663], [8.104, 1.298, 14.979], [0.865, 7.815, 14.485], [9.946, 8.251, 16.123], [2.941, 3.012, 12.571], [2.817, 1.62, 14.053], [5.995, 0.718, 17.739], [9.224, 6.445, 16.446], [8.31, 5.768, 19.732], [4.659, 3.876, 16.143]]}, "run_times": ["melt and quench of 2 cells with the learned potential PET-MAD, 64 runs (167 atoms): 3,161 to 8,061 s each on 4 vCPUs (AMD EPYC).", "r²SCAN relaxation, 128 runs (167 atoms): 102 to 1,540 s each on 16 vCPUs (AMD EPYC, Intel Xeon).", "HSE06 single point, 4 runs (167 atoms): 429 to 644 s each on 16 vCPUs (AMD EPYC)."]}